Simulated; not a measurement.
{"formula": "CoCrS2", "space_group": "P-4m2", "property": "phonon spectrum", "method": {"name": "harmonic phonons by finite displacements in r²SCAN+rVV10", "program": "The DFT code for the forces and phonopy 4.13 for the dynamical matrices, with our own scripts for the force constants, their interpolation and the sums", "known_error": "In our tests on crystals that r²SCAN makes magnetic metals, the highest optical frequency at Γ, without any longitudinal shift, was typically 4% from the measured one and at worst 19% (12 crystals), but it gave a stable ferromagnet (hcp Co) a large imaginary mode in two programs. Those tests had phonopy's usual interpolation, and not this one, which hasn't been tested against measurement. It's least sure for the softest sound waves, which it can make too stiff or too soft, and so for the displacements, above all in layers, chains or molecules."}, "notes": ["The force constants are from frozen waves at 6 distinct wavevectors, on a superlattice that is at least 7 Å across. The softest waves were calculated again with more k-points.", "The electrons are smeared by 0.15 eV, which weakens any anomaly that comes from the Fermi surface.", "The sums over the modes are given whether or not the crystal survives to each temperature, and leave out anharmonicity, thermal expansion, the electrons' part and the spins' part.", "The k-points can move a metal's low modes far: in our tests a denser mesh raised one by half in one metal, and made a large imaginary one real in another.", "An instability that the Fermi surface causes between the calculated wavevectors could be missed, as could a weak one to a uniform strain.", "The Debye temperature is that of a Debye spectrum with the same mean frequency, and can lie far from the usual one, which rests on the sound waves.", "The remaining notes are on the crystal's structure and ground state.", "Without a U, r²SCAN+rVV10 can turn an insulating sulfide or selenide with moments into a metal, as r²SCAN did GaV₄S₈ in our tests, though most such metals had no gap in HSE06 either.", "r²SCAN+rVV10 can give a metal moments that are too large, or that the real one lacks, and can choose the wrong order.", "r²SCAN puts the magnetic metals Cr, Fe and Co too low in energy beside many of their compounds, so this crystal's energy above the hull may be too high."], "caution": "Some of these results are doubtful; see the notes after them.", "values": {"has_imaginary_modes": false, "highest_frequency_cm-1": 379, "optical_frequencies_at_gamma_cm-1": [183, 201, 201, 296, 296, 300, 347, 379, 379], "frequencies_at_zone_boundary_cm-1": {"Z": [39, 39, 61, 185, 196, 196, 287, 296, 296, 356, 379, 379], "R": [86, 90, 148, 160, 225, 233, 286, 290, 307, 362, 365, 375], "M": [89, 105, 187, 187, 209, 209, 254, 260, 273, 358, 369, 369], "X": [95, 99, 149, 160, 225, 234, 281, 290, 298, 366, 367, 375], "A": [100, 106, 187, 187, 209, 209, 246, 251, 278, 362, 367, 367]}, "dispersion_cm-1": {"(ζ, 0, 0)": {"ζ = 0": [0, 0, 0, 183, 201, 201, 296, 296, 300, 347, 379, 379], "ζ = 1/8*": [23, 46, 55, 185, 198, 206, 293, 295, 304, 350, 377, 379], "ζ = 1/4*": [49, 89, 96, 190, 193, 218, 288, 293, 307, 357, 371, 377], "ζ = 3/8*": [75, 108, 125, 176, 211, 230, 284, 291, 303, 363, 368, 375], "ζ = 1/2": [95, 99, 149, 160, 225, 234, 281, 290, 298, 366, 367, 375]}, "(ζ, ζ, 0)": {"ζ = 0": [0, 0, 0, 183, 201, 201, 296, 296, 300, 347, 379, 379], "ζ = 1/8*": [33, 57, 81, 186, 202, 204, 290, 295, 305, 352, 374, 378], "ζ = 1/4*": [64, 92, 145, 189, 202, 209, 279, 289, 299, 360, 368, 374], "ζ = 3/8*": [85, 102, 185, 188, 198, 210, 263, 276, 279, 360, 368, 370], "ζ = 1/2": [89, 105, 187, 187, 209, 209, 254, 260, 273, 358, 369, 369]}, "(0, 0, ζ)": {"ζ = 0": [0, 0, 0, 183, 201, 201, 296, 296, 300, 347, 379, 379], "ζ = 1/8*": [16, 16, 23, 184, 200, 200, 296, 296, 298, 349, 379, 379], "ζ = 1/4*": [29, 29, 43, 184, 198, 198, 294, 296, 296, 352, 379, 379], "ζ = 3/8*": [37, 37, 56, 184, 197, 197, 289, 296, 296, 355, 379, 379], "ζ = 1/2": [39, 39, 61, 185, 196, 196, 287, 296, 296, 356, 379, 379]}}, "density_of_states": {"bin_width_cm-1": 20, "percent_of_modes": [0, 1, 3, 4, 7, 4, 2, 2, 3, 12, 8, 4, 1, 5, 16, 3, 0, 3, 22]}, "mean_frequency_cm-1": 239, "mean_frequency_by_element_cm-1": {"Co": 188, "Cr": 240, "S": 263}, "debye_temperature_of_the_mean_frequency_K": 458, "widest_gap_cm-1": 40, "branch_groups": [{"branches": 6, "range_cm-1": [0, 234], "kinetic_energy_percent": {"Co": 38, "S": 33, "Cr": 29}}, {"branches": 3, "range_cm-1": [246, 307], "kinetic_energy_percent": {"S": 79, "Co": 20}}, {"branches": 3, "range_cm-1": [347, 379], "kinetic_energy_percent": {"S": 56, "Cr": 41}}], "zero_point_energy_meV_per_atom": 44.4, "vibrational_free_energy_meV_per_atom": {"50 K": 44, "100 K": 42, "200 K": 29, "298 K": 6, "600 K": -104, "1000 K": -308}, "vibrational_entropy_J_per_K_mol_atoms": {"50 K": 2.1, "100 K": 7.2, "200 K": 17.8, "298 K": 26.1, "600 K": 42.4, "1000 K": 54.9}, "isochoric_heat_capacity_J_per_K_mol_atoms": {"50 K": 4.2, "100 K": 11.1, "200 K": 19.2, "298 K": 22.0, "600 K": 24.2, "1000 K": 24.7}, "isochoric_specific_heat_at_298_K_J_per_g_K": 0.503, "mean_on_site_force_constant_N_per_m": {"Co": 146, "Cr": 219, "S": 148}, "rms_displacement_along_one_axis_at_298_K_Å": {"Co": 0.095, "Cr": 0.094, "S": 0.098}, "rms_displacement_along_one_axis_at_0_K_Å": {"Co": 0.045, "Cr": 0.044, "S": 0.051}, "rms_displacement_by_axis_at_298_K_Å": {"Co": {"c": 0.124, "perpendicular to c": 0.078}, "Cr": {"c": 0.125, "perpendicular to c": 0.074}, "S": {"c": 0.107, "perpendicular to c": 0.093}}}, "structure": {"cell": {"a": 3.764, "c": 5.053}, "sites": [["Co", "1a", 0, 0, 0], ["Cr", "1b", 0.5, 0.5, 0], ["S", "2g", 0, 0.5, 0.2491]], "relaxed_in": "r²SCAN+rVV10", "starting_structure": "a calculated one from the Alexandria database"}, "ground_state": {"method": "r²SCAN+rVV10", "program": "dft", "energy_above_hull_meV_per_atom": 213, "magnetic_order": "antiferromagnetic", "kind_of_order_is_decided_in_this_method": false}, "notes_on_the_results": {"notes": ["For the interpolation, each force constant is shared among its pair's periodic images, with weights that fall as the seventh power of their distance, and the shares are then adjusted to meet Born and Huang's conditions of rotational invariance and zero stress. That leaves the modes at the superlattice's own wavevectors as they were calculated.", "The zone's boundary is listed only where a wave doubles the cell. The softest mode there has 35% of its kinetic energy on S, 35% on Co and 30% on Cr, and moves the atoms mostly perpendicular to c.", "The displacements are rough, since they rest on long waves that slide layers, chains or molecules past one another.", "The forces are those of its calculated antiferromagnetic order at 0 K.", "The dispersion's lines are in the reciprocal axes of the conventional cell, and run from Γ up to the wave that doubles the primitive cell. A point with * is interpolated, which is least sure for the lowest branches, and can make a real mode imaginary, or an imaginary one real. On a superlattice under 10 Å across, a low mode with * can be off by half or more, as one was in our test of HfVGe.", "The remaining notes are on the crystal's structure and ground state.", "The magnetic order is undecided, since the lowest states are too close to rank with confidence."]}, "run_times": {"this_property": ["r²SCAN+rVV10 single point, 26 runs (spin-polarised): from 16 s (8 atoms, 1,024 k-points) to 2.8 min (8 atoms, 2,560 k-points) on 16 vCPUs, summing to 31 min.", "phonopy, phonon spectrum and thermal properties from given force constants (4 atoms): 1 s on 4 vCPUs (AMD EPYC).", "phonopy, phonon spectrum and thermal properties from given force constants (4 atoms): 1 s on 1 vCPU (Intel Xeon).", "phonopy, phonon density of states from given force constants (4 atoms): 1 s on 1 vCPU (Intel Xeon).", "phonopy, phonon dispersion from given force constants (4 atoms): 1 s on 1 vCPU (Intel Xeon).", "Together these used 8.2 vCPU-hours."]}}